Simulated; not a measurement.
{"material": "RuSn2", "space_group": "I4/mcm (140)", "method": "Plane-wave PAW DFT in our DFT code, on a perfect, fully ordered crystal, which may really be disordered, or stable only at another pressure or temperature. The main method, r²SCAN, relaxed it at 0 K within its space group, and searched its primitive cell for a lower electronic or magnetic state. Its Fermi surface is in r²SCAN, PBEsol, LAK (the meta-GGA of Lebeda, Aschebrock and Kümmel), HSE06 and r²SCAN with spin–orbit coupling, all from that structure and any moments, with no further search. Spin–orbit coupling is left out unless it's named. The interpolated bands were cut into sheets at a row of energies, for a thermal mean at 295 K, and Chambers's formula was summed over the electrons' semiclassical orbits on them, without magnetic breakdown. Except in any section on phonons, the scattering isn't calculated. Every state is assumed to have either the same mean free path λ or the same relaxation time, whose size then cancels from the weak-field Hall coefficient. In r²SCAN, PBEsol, LAK, HSE06 and r²SCAN with spin–orbit coupling the sheets are the program's coarser ones, since the run with the usual ones failed. The Hall tensors for assumed scattering in r²SCAN, PBEsol, LAK, HSE06 and r²SCAN with spin–orbit coupling, at 295 K, and any bands' parts of them, come instead from further runs, in which our own code summed the weak-field limit of Chambers's formula over the sheets' triangles, with no orbits. Those sheets were cut at the usual accuracy, though in r²SCAN, PBEsol, LAK, HSE06 and r²SCAN with spin–orbit coupling without the program's optional refinement.", "definitions": "The Hall tensor R is that of E = (R B) × J, and is negative for electrons. Its mean is a third of its trace. The Hall density is 1/|eR|, from that mean, and counts the carriers only for a single round pocket. ρλ is the resistivity times an equal path, and its mean is that of the mean conductivity. The Hall mobility is the size of the mean R over the mean resistivity, so in an anisotropic metal it mixes directions. It's left out where the anisotropy is extreme, or puts it above the mobility for every choice of axes. The ballistic conductance is per area of the named plane. x lies along a, y in the plane of a and b, and z at right angles to both.", "tests": "Our tests, as shares of a Hall tensor's largest component (or of 0.5e-10 m³/C, if that is more), for assumed scattering: in the main method, finer meshes and sheets moved about 4,000 metals' tensors at 0 K by a median 0.3%, about one in 100 by over 10%, and the worst by 56%. Our own sum over the triangles stands in for the orbits where the usual sheets failed, where ρλ differs over tenfold between directions, or where the tensors at 0 and 295 K lie very far apart. In PBEsol, VASP with BoltzTraP2 repeated 131 cells of up to 8 atoms within a median 2.5% for equal paths and 5% for equal times, though a tenth were over about 20% off, and the worst 73%. The finer settings moved the mean transverse magnetoresistance at 100 T nm by a median 0.3% of itself and up to 20%, where it's over 0.001%. HSE06's k-mesh is twice as coarse as the others', and neither it nor the phonons' meshes were tested.", "lab_check": "Our Hall coefficients missed their lab check, which was fixed beforehand for equal paths. In 15 nonmagnetic compounds at room temperature, two of them silicides and none an aluminide, the main method's differed from the measured ones by a median 59%, with one sign wrong, and 5 of 14 elements' signs were wrong too. For equal times the compounds' differed by 57%, with no sign wrong. With the phonons' own scattering they differed by 39%, with no sign wrong, in the 14 that gave a value. Most of the measurements are of films or were read off figures, and three doubtful ones were left out. Other studies of three of our worst misses, which we looked for only afterwards, differ from those used by up to tenfold and lie nearer to ours, so these figures may overstate our errors up to twofold.", "series": ["The Ru–Sn system: Hall coefficients"], "doubts": ["Some of these results are doubtful; see the notes after them."], "with_the_phonons'_scattering": {"method": "The linearised Boltzmann equation was solved at 295 K, at each functional's own 0 K lattice and without spin–orbit coupling, with harmonic phonons and their couplings from density-functional perturbation theory. It leaves out thermal expansion, anharmonicity, defects and all other scattering. The mean free path is ρλ over the resistivity, averaged over three axes.", "by_method": {"r²SCAN": {"Hall_coefficient_1e-10_m3_C": {"field along a": 1.3, "field along c": -0.279, "mean": 0.773}, "resistivity_uohm_cm": {"along a": 17.8, "along c": 34.0, "mean": 21.2}, "mean_free_path_nm": 5.06, "Hall_mobility_cm2_V_s": 3.6, "cell_lengths_A": [6.382, 6.382, 5.767]}}, "the_resistivity's_lab_check": "This method missed its lab check. At room temperature the main method differed from the measured phonon-limited resistivities of 10 compounds by a factor of 1.6 on average (7 too low). Studies of one compound can differ by 70%. It differed from 16 less certain values, most of which include defects' resistance, by a factor of 1.9 on average (15 too low)."}, "Hall_coefficient_at_295_K_for_assumed_scattering_1e-10_m3_C": {"r²SCAN": {"equal_mean_free_paths": {"field along a": 1.62, "field along c": 1.43, "mean": 1.56}, "equal_relaxation_times": {"field along a": 2.07, "field along c": 0.793, "mean": 1.64}}, "PBEsol": {"equal_mean_free_paths": {"field along a": 1.08, "field along c": 1.51, "mean": 1.22}, "equal_relaxation_times": {"field along a": 1.69, "field along c": 0.855, "mean": 1.41}}, "LAK": {"equal_mean_free_paths": {"field along a": 1.78, "field along c": 1.27, "mean": 1.61}, "equal_relaxation_times": {"field along a": 2.24, "field along c": 0.869, "mean": 1.78}}, "HSE06": {"equal_mean_free_paths": {"field along a": 1.51, "field along c": 1.64, "mean": 1.56}, "equal_relaxation_times": {"field along a": 1.74, "field along c": 0.859, "mean": 1.45}}, "r²SCAN with spin–orbit coupling": {"equal_mean_free_paths": {"field along a": 1.72, "field along c": 1.38, "mean": 1.6}, "equal_relaxation_times": {"field along a": 2.07, "field along c": 0.633, "mean": 1.59}}}, "its_mean_for_equal_paths": {"sign": "All 5 methods with a value have it positive, though they share that assumption.", "range_across_methods_1e-10_m3_C": 0.39, "as_percent_of_their_mean_size": 26.0}, "from_that_mean": {"r²SCAN": {"sign": "as of holes", "Hall_density_1e22_per_cm3": 4.01, "Hall_density_per_atom": 0.785, "Hall_mobility_for_each_nm_of_path_cm2_V_s": 1.42}, "PBEsol": {"sign": "as of holes", "Hall_density_1e22_per_cm3": 5.1, "Hall_density_per_atom": 0.999, "Hall_mobility_for_each_nm_of_path_cm2_V_s": 1.14}, "LAK": {"sign": "as of holes", "Hall_density_1e22_per_cm3": 3.88, "Hall_density_per_atom": 0.759, "Hall_mobility_for_each_nm_of_path_cm2_V_s": 1.47}, "HSE06": {"sign": "as of holes", "Hall_density_1e22_per_cm3": 4.01, "Hall_density_per_atom": 0.785, "Hall_mobility_for_each_nm_of_path_cm2_V_s": 1.41}, "r²SCAN with spin–orbit coupling": {"sign": "as of holes", "Hall_density_1e22_per_cm3": 3.89, "Hall_density_per_atom": 0.762, "Hall_mobility_for_each_nm_of_path_cm2_V_s": 1.43}}, "by_band_in_r²SCAN_for_equal_paths": {"about": "The bands near the Fermi level, upwards in energy, but for those with next to no part. Two that a screw axis sticks together on a face of the zone count as one.", "bands": [{"percent_of_the_conductivity": 59.1, "part_of_the_mean_Hall_coefficient_1e-10_m3_C": 3.3}, {"percent_of_the_conductivity": 35.2, "part_of_the_mean_Hall_coefficient_1e-10_m3_C": -1.35}, {"percent_of_the_conductivity": 5.7, "part_of_the_mean_Hall_coefficient_1e-10_m3_C": -0.396}]}, "magnetoresistance": {"about": "The rise of the resistivity in a field, in % and to no finer than 0.001, for equal paths. It depends only on the field times the path. A mean is over fields and currents along x, y and z. These values have no lab check.", "transverse_mean": {"r²SCAN": {"100 T nm": 2.2, "1000 T nm": 45.0}, "PBEsol": {"100 T nm": 2.1, "1000 T nm": 47.0}, "LAK": {"100 T nm": 2.2, "1000 T nm": 44.0}, "HSE06": {"100 T nm": 2.1, "1000 T nm": 44.0}, "r²SCAN with spin–orbit coupling": {"100 T nm": 1.7, "1000 T nm": 45.0}}, "longitudinal_mean": {"r²SCAN": {"100 T nm": 2.0, "1000 T nm": 27.0}, "PBEsol": {"100 T nm": 1.8, "1000 T nm": 26.0}, "LAK": {"100 T nm": 2.0, "1000 T nm": 27.0}, "HSE06": {"100 T nm": 1.9, "1000 T nm": 27.0}, "r²SCAN with spin–orbit coupling": {"100 T nm": 1.5, "1000 T nm": 25.0}}, "in_r²SCAN_at_100_T_nm": {"field along x": {"current along x": 2.0, "current along y": 2.4, "current along z": 2.0}, "field along y": {"current along x": 2.4, "current along y": 2.0, "current along z": 2.0}, "field along z": {"current along x": 2.1, "current along y": 2.1, "current along z": 1.9}}}, "Fermi_surface": {"r²SCAN": {"rho_lambda_1e-16_ohm_m2": {"along a": 10.0, "along c": 13.5, "mean": 11.0}, "mean_speed_1e5_m_s": 6.82, "ballistic_conductance_1e15_S_m2": {"(001)": 0.603, "(100)": 0.742, "(110)": 0.692, "(101)": 0.67, "(111)": 0.668}}, "PBEsol": {"rho_lambda_1e-16_ohm_m2": {"along a": 9.71, "along c": 13.4, "mean": 10.7}, "mean_speed_1e5_m_s": 6.3, "ballistic_conductance_1e15_S_m2": {"(001)": 0.612, "(100)": 0.761, "(110)": 0.714, "(101)": 0.683, "(111)": 0.684}}, "LAK": {"rho_lambda_1e-16_ohm_m2": {"along a": 10.1, "along c": 13.2, "mean": 11.0}, "mean_speed_1e5_m_s": 7.02, "ballistic_conductance_1e15_S_m2": {"(001)": 0.607, "(100)": 0.737, "(110)": 0.687, "(101)": 0.672, "(111)": 0.668}}, "HSE06": {"rho_lambda_1e-16_ohm_m2": {"along a": 10.2, "along c": 13.3, "mean": 11.0}, "mean_speed_1e5_m_s": 8.25, "ballistic_conductance_1e15_S_m2": {"(001)": 0.618, "(100)": 0.73, "(110)": 0.689, "(101)": 0.66, "(111)": 0.661}}, "r²SCAN with spin–orbit coupling": {"rho_lambda_1e-16_ohm_m2": {"along a": 10.2, "along c": 13.7, "mean": 11.2}, "mean_speed_1e5_m_s": 6.55, "ballistic_conductance_1e15_S_m2": {"(001)": 0.587, "(100)": 0.724, "(110)": 0.677, "(101)": 0.657, "(111)": 0.655}}}, "at_0_K": {"Hall_coefficient_1e-10_m3_C": {"r²SCAN": {"equal_mean_free_paths": {"field along a": 1.73, "field along c": 1.5, "mean": 1.65}, "equal_relaxation_times": {"field along a": 2.1, "field along c": 0.775, "mean": 1.66}}}, "largest_change_of_a_component_with_finer_meshes_and_sheets_in_r²SCAN": {"equal_mean_free_paths": {"1e-10_m3_C": 0.006, "percent_of_the_largest_component": 0.3}, "equal_relaxation_times": {"1e-10_m3_C": 0.003, "percent_of_the_largest_component": 0.1}}}, "copper_calculated_likewise": {"Hall_coefficient_at_295_K_1e-10_m3_C": {"with_the_phonons'_scattering": {"r²SCAN": -0.399, "PBEsol": -0.389, "RPBE": -0.477}, "equal_mean_free_paths": {"r²SCAN": -0.357, "PBEsol": -0.358, "LAK": -0.35, "HSE06": -0.375}, "equal_relaxation_times": {"r²SCAN": -0.452, "PBEsol": -0.453, "LAK": -0.444, "HSE06": -0.472}}, "transverse_magnetoresistance_at_100_T_nm_percent": {"r²SCAN": 0.027, "PBEsol": 0.027, "LAK": 0.027, "HSE06": 0.028}}, "structure_in_r²SCAN": {"conventional_cell": {"lengths_A": [6.3823, 6.3823, 5.7666], "angles_deg": [90.0, 90.0, 90.0]}, "primitive_vectors_A": [[-3.1911, 3.1911, 2.8833], [3.1911, -3.1911, 2.8833], [3.1911, 3.1911, -2.8833]], "fractional_sites": [["Ru", 0.25, 0.25, 0.0], ["Ru", 0.75, 0.75, 0.0], ["Sn", 0.6634, 0.1634, 0.8268], ["Sn", 0.3366, 0.8366, 0.1732], ["Sn", 0.1634, 0.3366, 0.5], ["Sn", 0.8366, 0.6634, 0.5]]}, "notes_on_the_results": {"doubts": ["In HSE06 the program warned of a possible lower state, with a gap or unpaired spins, though true metals can get that warning too. None was searched for.", "For a field along at least one axis, the Hall coefficient's sign depends on the scattering."]}, "run_times": ["r²SCAN relaxation of the crystal, with a search for lower electronic states, in our DFT code (6 atoms): 409 s on 32 vCPUs (AMD EPYC).", "r²SCAN Fermi sheets at 295 K, with their orbits in a magnetic field, in our DFT code, in which at least one calculation stopped for want of memory: 51 s on 16 vCPUs (Intel Xeon).", "r²SCAN Fermi sheets at 295 K, with their orbits in a magnetic field, in our DFT code (6 atoms): 142 s on 16 vCPUs (AMD EPYC 9755).", "r²SCAN Fermi sheets at 0 K, with their orbits in a magnetic field, in our DFT code, 2 runs (6 atoms): 28 to 87 s each on 16 vCPUs (AMD EPYC, AMD EPYC 9755).", "PBEsol Fermi sheets at 295 K, with their orbits in a magnetic field, in our DFT code, in which at least one calculation stopped for want of memory: 29 s on 16 vCPUs (AMD EPYC).", "PBEsol Fermi sheets at 295 K, with their orbits in a magnetic field, in our DFT code (6 atoms): 51 s on 16 vCPUs (AMD EPYC).", "LAK Fermi sheets at 295 K, with their orbits in a magnetic field, in our DFT code, in which at least one calculation stopped for want of memory: 43 s on 16 vCPUs (Intel Xeon).", "LAK Fermi sheets at 295 K, with their orbits in a magnetic field, in our DFT code (6 atoms): 92 s on 16 vCPUs (Intel Xeon).", "HSE06 Fermi sheets at 295 K, with their orbits in a magnetic field, in our DFT code, in which at least one calculation stopped for want of memory: 58 s on 16 vCPUs (AMD EPYC).", "HSE06 Fermi sheets at 295 K, with their orbits in a magnetic field, in our DFT code (6 atoms): 62 s on 16 vCPUs (AMD EPYC).", "r²SCAN with spin–orbit coupling Fermi sheets at 295 K, with their orbits in a magnetic field, in our DFT code, in which at least one calculation stopped for want of memory: 98 s on 16 vCPUs (AMD EPYC 9R45).", "r²SCAN with spin–orbit coupling Fermi sheets at 295 K, with their orbits in a magnetic field, in our DFT code (6 atoms): 60 s on 16 vCPUs (AMD EPYC).", "r²SCAN phonons and their Hall coefficient, in our DFT code (6 atoms): 3,873 s on 32 vCPUs (Intel Xeon).", "r²SCAN Fermi sheets at 295 K, for the sum over their triangles, in our DFT code (6 atoms): 101 s on 16 vCPUs (Intel Xeon).", "PBEsol Fermi sheets at 295 K, for the sum over their triangles, in our DFT code (6 atoms): 55 s on 16 vCPUs (AMD EPYC).", "LAK Fermi sheets at 295 K, for the sum over their triangles, in our DFT code (6 atoms): 45 s on 16 vCPUs (AMD EPYC).", "HSE06 Fermi sheets at 295 K, for the sum over their triangles, in our DFT code (6 atoms): 51 s on 16 vCPUs (AMD EPYC).", "r²SCAN with spin–orbit coupling Fermi sheets at 295 K, for the sum over their triangles, in our DFT code (6 atoms): 57 s on 16 vCPUs (AMD EPYC)."]}